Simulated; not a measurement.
{"formula": "HgZnSe2", "space_group": "I-42d", "property": "point defect", "of": {"defect": "F on Se's site"}, "method": {"name": "r²SCAN+rVV10 supercell at one k-point, searched from several starting structures in PBEsol, corrected for its size, and set against HSE06's band edges", "program": "VASP 6.6.1, with our DFT code for the band edges and the permittivity, and pydefect 0.10.1 for the correction"}, "notes": ["F₂ is taken as no richer than at 1000 K and 1 bar, and all else is at 0 K."], "caution": "Some of these results are doubtful; see the notes after them.", "values": {"host_band_gap_eV": 1.0, "stable_charges": [1, -1], "further_charges_may_be_stable": true, "transition_levels": [{"charges": "+1/-1", "above_valence_band_eV": 0.91, "below_conduction_band_eV": 0.09}], "formation_energy_with_fermi_level_at_valence_band_top_eV": {"+1": 0.27, "-1": 2.1}, "formation_energy_with_fermi_level_in_mid_gap_eV": 0.77, "growth_for_these_energies": {"favours_the_defect": "most", "chemical_potentials_from_elements_at_0_K_eV": {"F": -3.35, "Se": -0.51}, "in_equilibrium_with": ["the phases into which the crystal would decompose, in its place", "elemental Hg", "solid HgSe from the Materials Project", "solid ZnSe from the Materials Project", "solid ZnF₂ from the Materials Project"]}}, "structure": {"cell": {"a": 5.914, "c": 11.631}, "sites": [["Hg", "4a", 0, 0, 0], ["Zn", "4b", 0, 0, 0.5], ["Se", "8d", 0.2815, 0.25, 0.125]], "relaxed_in": "r²SCAN+rVV10", "starting_structure": "a calculated one from the Alexandria database"}, "ground_state": {"method": "r²SCAN+rVV10", "program": "our DFT code", "energy_above_hull_meV_per_atom": 17, "magnetic_order": "none"}, "notes_on_the_results": {"notes": ["Charges from +1 to −1 were calculated, in a supercell of 48 atoms whose images lie 11.0 Å apart. There, at one mean-value k-point, away from Γ, VASP relaxed ten defect structures with PBEsol, and then, with r²SCAN+rVV10, the best at each charge that the defect held. A relaxation stops, often at its first step in the second functional, once it is predicted to gain under 4 meV more in the first or 8 meV in the second, and that gain is counted. One that runs out of steps may have up to 50 meV left. The size correction (after Kumagai and Oba) uses a static permittivity of 14.5 to 17.3 by axis, from our DFT code's perturbation theory with r²SCAN. That functional gives this crystal a direct gap of only 0.48 eV, so the permittivity is a rough one, from a coarse k-mesh that avoids the points of high symmetry.", "Aligned by the mean electrostatic potential, HSE06's valence-band top lies 0.28 eV below r²SCAN+rVV10's, and its conduction-band bottom 0.28 eV above r²SCAN+rVV10's, whose gap is 0.44 eV with the supercell's settings. These values leave out spin–orbit coupling, which narrows the ground state's gap by 0.08 eV. Unless it is said below, a deep level stays put while those edges move, so its depth changes by that edge's shift.", "The level (+1/−1) takes more than one electron at once, but there the charge 0 lies 0.08 eV higher by a hydrogen-like estimate, so near that a negative U isn't shown.", "At a charge of +1, it has 2 Zn at 1.99 Å, where Se had 2 Zn at 2.44 Å and 2 Hg at 2.66 Å (of which 2 Hg are now 3.61 Å away), and lies 0.6 Å off the site. At a charge of −1, it has 2 Zn at 2.00 Å, where Se had 2 Zn at 2.44 Å and 2 Hg at 2.66 Å (of which 2 Hg are now 3.00 Å away), and lies 1.2 Å off the site, and 2 Hg atoms have moved 0.7 to 0.8 Å towards the defect's site.", "These energies put the crystal 17 meV per atom above its competing phases of other formulas, which is within the functional's error, so it is taken as level with them, which narrows the chemical potentials' range or fixes them.", "The level (+1/−1) lies so near the conduction-band bottom that the charge −1 may not be stable. Only the nearest neighbours are listed, so longer bonds may be left out.", "The remaining notes are on the crystal's structure and ground state.", "Only estimates put some other structures of this formula higher, so one may still be lower. They rest partly on a stored DFT result in our DFT code's r²SCAN, shifted by a fit to the scale of our DFT code's r²SCAN+rVV10, and partly on a structure that a learned potential relaxed, and DFT didn't.", "In r²SCAN+rVV10, a gap as narrow as this crystal's is often half the real one, or less."], "on_the_method": {"known_error": "Twenty donors' levels were 0.15 eV from measured ones on average, but the seven deeper than 0.1 eV were 0.4 off and the worst 1.4; formation energies were 0.5 eV off for Schottky and Frenkel pairs, nearly all in halides, and a like calculation of neutral oxygen vacancies was 0.8 eV off."}}, "run_times": {"this_property": ["Our DFT code, r²SCAN single point, 2 runs (8 atoms): 8 s (75 k-points) and 15 s (200 k-points) on 4 vCPUs (AMD EPYC).", "Our DFT code, r²SCAN single point with band energies, 2 runs (8 atoms, 147 k-points): 8 s (bands at 3 k-points) and 23 s (bands at 70 k-points) on 4 vCPUs (AMD EPYC).", "Our DFT code, HSE06 single point (8 atoms, 75 k-points): 44 s on 16 vCPUs (Intel Xeon).", "Our DFT code, r²SCAN single point with band energies (8 atoms, 5×5×5 k-mesh, bands at 4 k-points): 14 s on 4 vCPUs (Intel Xeon).", "Our DFT code, r²SCAN DFPT permittivity and Born charges with their ground state (8 atoms, 75 k-points): 23 min on 4 vCPUs (Intel Xeon).", "Our DFT code, r²SCAN DFPT Γ-point phonons with their ground state (8 atoms, 75 k-points): 12 min on 16 vCPUs (Intel Xeon).", "pydefect, finite-size charge corrections, 10 runs: 2 to 3 s each on 4 vCPUs (AMD EPYC), summing to 26 s.", "Its runs, timed or not, include those on the perfect crystal, and any on an element, but not those behind its hull of competing phases."]}}